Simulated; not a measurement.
{"formula": "Zn2GaO2N", "space_group": "Cmc2_1", "property": "point defect", "of": {"defect": "Zn vacancy"}, "method": {"name": "DD-RSH-CAM supercell at one k-point, with the atoms held where r²SCAN left them after a search in PBEsol, and corrected for its size", "program": "VASP 6.6.1, with our DFT code for the band gap and the permittivities, and pydefect 0.10.1 for the correction", "known_error": "This sort of defect wasn't checked systematically, but donors' levels deeper than 0.1 eV were 0.4 eV from measured ones on average, and anion vacancies' 0.2 eV."}, "notes": ["Charges from +2 to −2 were calculated, in a supercell of 72 atoms whose images lie 9.6 Å apart. There, at one mean-value k-point, away from Γ, VASP relaxed 35 defect structures with PBEsol, and then, with r²SCAN, the best at each charge that the defect held. A relaxation stops, often at its first step in the second functional, once it is predicted to gain under 4 meV more in the first or 8 meV in the second, and that gain is counted. One that runs out of steps may have up to 50 meV left. The size correction (after Kumagai and Oba) uses a static permittivity of 9.2 to 10.6 by axis.", "Only the nearest neighbours are listed, so longer bonds may be left out.", "In our tests on nine oxides of Zn, Cd or main-group metals, DD-RSH-CAM's gap was always wider than the measured one, by 0.7 eV on average. So this gap may be too wide, and levels may lie nearer one edge or both than is given.", "The remaining notes are on the crystal's structure and ground state.", "The gap of an oxide of Zn, Cd, In or tetravalent Sn in r²SCAN is often half the real one."], "caution": "Some of these results are doubtful; see the notes after them.", "values": {"host_band_gap_eV": 3.53, "stable_charges": [2, 1, -1, -2], "further_charges_may_be_stable": true, "transition_levels": [{"charges": "+2/+1", "above_valence_band_eV": 0.53, "below_conduction_band_eV": 3.0}, {"charges": "+1/-1", "above_valence_band_eV": 1.22, "below_conduction_band_eV": 2.31}, {"charges": "-1/-2", "above_valence_band_eV": 3.27, "below_conduction_band_eV": 0.26}]}, "structure": {"cell": {"a": 9.607, "b": 5.59, "c": 5.229}, "sites": [["Zn", "8b", 0.1613, 0.1707, 0], ["Ga", "4a", 0, 0.3443, 0.4941], ["O", "8b", 0.1602, 0.1729, 0.6118], ["N", "4a", 0, 0.3433, 0.1331]], "relaxed_in": "r²SCAN", "starting_structure": "a calculated one from the Alexandria database"}, "ground_state": {"method": "r²SCAN", "program": "our DFT code", "energy_above_hull_meV_per_atom": 18, "magnetic_order": "none"}, "notes_on_the_results": {"notes": ["VASP then ran DD-RSH-CAM on five of the defect's structures and on the perfect cell, with the atoms held. Those are the states that were stable in r²SCAN or might become so, and the hybrid hasn't tested any other charge. The valence-band top is the perfect cell's highest level, moved by r²SCAN's step from its k-point to the true top, and the gap of 3.5 eV is DD-RSH-CAM's by our DFT code. DD-RSH-CAM's share of exact exchange falls from 100% at short range to 21% at long range, which is the inverse of the crystal's electronic permittivity, and is half way between at 0.3 Å.", "As the Fermi level rises through the gap, the defect's charge goes from +2 to +1, then −1, then −2. (+2/+1) lies 0.53 eV above the valence-band top and 3.00 eV below the conduction-band bottom. (+1/−1) lies 1.22 eV above the valence-band top and 2.31 eV below the conduction-band bottom. It takes more than one electron at once (negative U), and there the charge 0 lies 0.72 eV higher. (−1/−2) lies 3.27 eV above the valence-band top and 0.26 eV below the conduction-band bottom.", "Counting from the valence-band top, the study from r²SCAN's energies, in HSE06's gap of 2.6 eV, has (+2/+1) at 0.14 eV; (+1/−1) unsettled at 0.49 eV; (−1/−2) at 2.37 eV. That puts (+2/+1) 2.50 eV and (−1/−2) 0.27 eV below HSE06's conduction-band bottom. Not all of that study's levels are settled.", "At a charge of −2, its nearest N (at first 1.95 Å away) moves about 0.05 Å outwards, and its 3 nearest O (at first 2.02 Å away) move about 0.15 Å outwards. At a charge of −1, with one unpaired electron and 84% of the atoms' spin on one N, its nearest N (at first 1.95 Å away) moves about 0.2 Å outwards, and its 3 nearest O (at first 2.02 Å away) move about 0.15 Å outwards. At a charge of +1, with one unpaired electron and 88% of the atoms' spin on one O and one N, one O atom nearby moves 1.4 Å, and then has 1 N at 1.37 Å. At a charge of +2, one O atom nearby moves 1.3 Å, and then has 1 N at 1.27 Å.", "At a charge of +2, DD-RSH-CAM leaves a force of 3.6 eV/Å, net of any in the perfect cell, on an atom, so that state might gain up to some tenths of an eV by relaxing.", "At a charge of 0 or above, the vacancy's holes can bond the anions around it in many ways. So further starting structures brought those anions together, or moved one towards the empty site. The most promising new structures, if any, were also relaxed in r²SCAN, and count where it finds them clearly lower. A still lower one isn't ruled out. That near the conduction-band bottom, and at so high a charge, (−1/−2) may not lie in the gap at all, given the error of the correction for the cell's size.", "The study in r²SCAN has these doubts, which the hybrid hasn't tested. With the Fermi level at the valence-band top, Ga on Zn's site and a distant vacancy of Ga together cost 4.7 eV less, so there this vacancy may turn into such a pair."]}, "run_times": {"this_property": ["Our DFT code, r²SCAN DFPT permittivity and Born charges with their ground state (12 atoms, 5×5×5 k-mesh, further k-points of its own for the field's response): 55 s on 16 vCPUs (AMD EPYC).", "Our DFT code, RPA@r²SCAN dielectric matrix at one q-point with its ground state (12 atoms, 4 k-points, 1,260 empty bands, 150 eV screening cutoff): 20 s on 16 vCPUs (AMD EPYC).", "Our DFT code, DD-RSH-CAM single point (12 atoms, 64 k-points): 51 s on 16 vCPUs (AMD EPYC).", "Our DFT code, r²SCAN single point (12 atoms, 72 k-points): 18 s on 4 vCPUs (AMD EPYC 7R43).", "Our DFT code, HSE06 single point (12 atoms, 64 k-points): 21 s on 16 vCPUs (AMD EPYC).", "Our DFT code, r²SCAN single point with band energies (12 atoms, 126 k-points, bands at 4 k-points): 10 s on 4 vCPUs (Intel Xeon Platinum 8375C).", "Our DFT code, r²SCAN DFPT Γ-point phonons, permittivity and Born charges with their ground state (12 atoms, 5×5×5 k-mesh, further k-points of its own for the field's response): 4.1 min on 4 vCPUs (Intel Xeon Platinum 8488C).", "pydefect, finite-size charge corrections, 31 runs: 2 to 4 s each on 4 vCPUs (AMD EPYC), summing to 81 s.", "Its runs, timed or not, include those on the perfect crystal, and the semilocal search for the defect's structures."]}}